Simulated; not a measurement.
{"formula": "Ti4CrSb2", "space_group": "I4/mcm", "property": "relaxed structure and formation energy", "method": {"name": "r²SCAN", "program": "dft", "known_error": "On magnetic metals in our tests, it missed measured formation enthalpies by 0.08 eV per atom and volumes by 2% on average. Its competing phases and elements may have used any of our builds. Put on one zero, their energies agreed within 0.13 meV per atom in nine of ten, but about one magnetic run in fifty ended in another state."}, "notes": ["A learned potential took the relaxation's first steps, and DFT finished it. No distortion of lower symmetry was looked for, except any that an order of spins or orbitals brings, so the crystal may be unstable against one.", "The values with spin–orbit coupling rest on a further run, with no atom moved and the spins started along c. All the others leave it out.", "The hull is built from a list of measured and predicted phases of these elements, in the same method. Most of those were relaxed by a learned potential and then loosely by DFT, which in a few left the potential's cell as it was.", "In our tests the cohesive energies of 22 transition metals missed by 0.4 eV per atom on average, and a compound carries its elements' errors in proportion.", "The states at the Fermi level are averaged over about 0.1 eV.", "Our list of phases has no other structure of this formula, so none was compared.", "r²SCAN puts the magnetic metals Cr, Fe and Co too low in energy beside many of their compounds, so one that has been made can seem unstable, most of all where that element is among its competing phases. In our tests, the formation energies of CoSb, Co₂P, Zr₂Co, HfCo₂, FeGe, FeSi and Cr₃Si lay about 0.1 to 0.2 eV per atom above measured ones, but those of Pt's alloys with Cr or Fe (CrPt₃, FePt, FePt₃ and Fe₃Pt) lay about as far below."], "caution": "Some of these results are doubtful; see the notes after them.", "values": {"formation_energy_eV_per_atom": -0.381, "energy_above_hull_meV_per_atom": 91, "cohesive_energy_eV_per_atom": 4.28, "band_gap_eV": 0.0, "states_at_fermi_level_per_eV_per_atom": 0.28, "unenhanced_sommerfeld_coefficient_mJ_per_K2_per_mol_of_atoms": 0.67, "density_g_per_cm3": 6.04, "volume_Å3_per_atom": 19.14, "magnetic_order": "ferrimagnetic", "kind_of_order_is_decided_in_this_method": false, "net_moment_μB_per_formula_unit": 0.27, "formation_energy_with_spin_orbit_eV_per_atom": -0.381, "band_gap_with_spin_orbit_eV": 0.0, "states_at_fermi_level_with_spin_orbit_per_eV_per_atom": 0.25, "dimensions_of_bonding": 3, "is_polar": false, "nearest_neighbours_Å": {"Cr–Cr": 2.51, "Ti–Cr": 2.54, "Ti–Sb": 2.83}, "neighbours": {"Ti": "2 Cr at 2.54 Å (59° apart), 4 Sb (1 at 2.83, 1 at 2.89 and 2 at 3.06 Å) and 7 Ti at 3.01 to 3.23 Å", "Cr": "2 Cr at 2.51 Å and 8 Ti at 2.54 Å", "Sb": "8 Ti (2 at 2.83, 2 at 2.89 and 4 at 3.06 Å)"}, "shortest_distances_of_other_pairs_Å": {"Sb–Sb": 3.91}, "lowest_mixture_of_other_formulas": [{"formula": "Ti2Sb", "space_group": "Cmce", "share_of_atoms": 0.857, "formation_energy_eV_per_atom": -0.551, "structure_is_from": "our own calculations"}, {"formula": "Cr", "share_of_atoms": 0.143}], "energy_above_that_mixture_meV_per_atom": 91}, "structure": {"cell": {"a": 10.334, "c": 5.017}, "sites": [["Ti", "16k", 0.0801, 0.1985, 0], ["Cr", "4a", 0, 0, 0.25], ["Sb", "8h", 0.1454, 0.6454, 0]], "relaxed_in": "r²SCAN", "before_relaxation": {"source": "a guess, made by putting other elements into another crystal's structure, and relaxing or resizing it with learned potentials", "space_group": "I4/mcm", "cell": {"a": 10.425, "c": 4.881}, "sites": [["Ti", "16k", 0.0816, 0.2024, 0], ["Cr", "4a", 0, 0, 0.25], ["Sb", "8h", 0.1449, 0.6449, 0]]}}, "notes_on_the_results": {"notes": ["The formation energy is relative to ω-Ti (lower in r²SCAN than its usual form), antiferromagnetic bcc Cr and rhombohedral Sb.", "The relaxed crystal is itself among the listed phases, one built by analogy with a form of Ti₄CrBi₂.", "The magnetic order is undecided, since the lowest states are too close to rank with confidence. DFT often gives a metal weak moments that the real one lacks, so this one's may not be real.", "It has no gap, as the valence and conduction bands overlap, by at least 0.46 eV.", "With spin–orbit coupling it has no gap, as the valence and conduction bands, of both spins together, overlap by at least 0.17 eV. Without it there is none, as they overlap by at least 0.18 eV. The two overlaps come from different k-points, so a change in them needn't all be the coupling's."]}, "run_times": {"relaxation_and_ground_state": ["The learned potential PET-OMat, first guess at the structure, which DFT may not use (14 atoms): 9 s on 4 vCPUs (Intel Xeon).", "r²SCAN single point, 7 runs (14 atoms): from 19 s (160 k-points, light settings) to 2.2 min (160 k-points, spin-polarised, light settings) on 4 vCPUs (Intel Xeon), summing to 6.7 min.", "r²SCAN single point, 14 runs (spin-polarised): from 15 s (28 atoms, 80 k-points, light settings) to 3.8 min (56 atoms, 48 k-points, light settings) on 16 vCPUs, summing to 15 min.", "r²SCAN relaxation, 6 runs: from 11 s (14 atoms, 160 k-points, 5 steps) to 3.5 min (28 atoms, 72 k-points, spin-polarised, 8 steps) on 16 vCPUs, summing to 7.3 min.", "r²SCAN single point (14 atoms, 160 k-points, spin-polarised, light settings): 3.7 min on 4 vCPUs (Intel Xeon).", "r²SCAN single point (14 atoms, 192 k-points, spin-polarised, light settings): 56 s on 16 vCPUs (AMD EPYC).", "r²SCAN single point with band energies, 3 runs (14 atoms, 320 k-points, spin-polarised): from 51 s (bands at 129 k-points) to 89 s (bands at 29 k-points) on 16 vCPUs, summing to 3.4 min.", "r²SCAN single point with density of states (14 atoms, 81 k-points, 648-point k-mesh for the density of states, spin-polarised): 13 s on 16 vCPUs (AMD EPYC).", "r²SCAN+SOC single point with density of states (14 atoms, 81 k-points, 648-point k-mesh for the density of states): 43 s on 16 vCPUs (AMD EPYC).", "r²SCAN+SOC single point with band energies (14 atoms, 81 k-points, bands at 17 k-points): 41 s on 16 vCPUs (AMD EPYC).", "Together these used 8.3 vCPU-hours."]}}